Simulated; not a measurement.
{"series": "on several surfaces: first Si(nPr)Cl₃ binds at X–H and loses Cl as HCl; and in this step H₂O replaces the grafted group's Cl with OH, releasing HCl", "what_changes": "the surface", "about": "These values are gathered from the members' own records, and the series may have further members that aren't given here. A pair of members is compared in the methods that have both. The methods disagree on it if two put it in opposite orders, each by more than any stated margin, and it's otherwise too close to tell if one is within that margin. Signs are counted likewise. A percentage is null where the mean size is within the margin. Agreement between methods doesn't show that they're right.", "quantities": [{"quantity": "the barrier from the lowest earlier minimum on the surface to the saddle, in eV", "methods_and_checks": ["Plane-wave PAW DFT on slabs in the DFT code, with no zero-point terms. A learned potential proposed the structures, r²SCAN+rVV10 converged them, and any other method is a single point on those. This sort of step missed our check against measurements. Against 4 measured apparent activation energies, of silanes with silica's OH and of water with Al–CH₃, with zero-point terms added, r²SCAN+rVV10 was off by 0.27 eV on average (31% of their mean size), and too low in 2. On the same structures the error was 0.26 eV (30%) in HSE06-D3(BJ), 0.28 eV (33%) in rev-vdW-DF2, 0.48 eV (56%) in RPBE. Of 5 differences over 0.3 eV between those cases, r²SCAN+rVV10 had the right sign in 3, and was off by 0.45 eV (55%) on average. One reference was measured in supercritical CO₂, and one is our slope through two measured rates. No barrier of a metal precursor, or on a nitride, was checked. As a rough test of energies, one molecule's ligand exchanges in r²SCAN+rVV10 released this share of a whole cycle's measured heat, which includes the film's condensation: 72% for Al₂O₃. RPBE has no dispersion term, so can put a state that dispersion binds, as it does a large adsorbed molecule, far too high. The methods' agreement is therefore also counted without it. A value “on a cluster” is a hybrid's on the slab, corrected to the named method on a cluster that is cut from it, and so isn't independent of that hybrid's."], "members": [{"member": "amorphous SiO₂ with 4.1 OH per nm²", "note": "Its own record lists a doubt. It lies at whichever site of one amorphous patch its own search chose, so a difference from another member can be that of their sites.", "r²SCAN+rVV10": 0.81, "CCSD(T) on a cluster": 0.91, "HSE06-D3(BJ)": 0.86, "rev-vdW-DF2": 0.79, "RPBE": 0.89, "ωB97M-V": 0.83}, {"member": "α-cristobalite SiO₂(101) with 4.9 single silanols per nm²", "r²SCAN+rVV10": 0.78, "CCSD(T) on a cluster": 0.86, "HSE06-D3(BJ)": 0.83, "rev-vdW-DF2": 0.82, "RPBE": 0.95, "ωB97M-V": 0.76}], "agreement": {"margin": 0.03, "all methods but CCSD(T) on a cluster and RPBE": {"on_each_member's_sign": {"agree": 2, "disagree": 0}, "on_each_pair's_order": {"agree": 0, "disagree": 0, "too_close_to_tell": 1}}, "all methods": {"on_each_member's_sign": {"agree": 2, "disagree": 0}, "on_each_pair's_order": {"agree": 0, "disagree": 1}}, "HSE06-D3(BJ) against r²SCAN+rVV10": {"on_each_member's_sign": {"agree": 2, "disagree": 0}, "on_each_pair's_order": {"agree": 0, "disagree": 0, "too_close_to_tell": 1}, "mean_difference": 0.05, "mean_absolute_difference_as_percent_of_the_mean_size": 6.3, "mean_absolute_difference_in_changes_between_members_as_percent_of_their_mean_size": 0.0}, "rev-vdW-DF2 against r²SCAN+rVV10": {"on_each_member's_sign": {"agree": 2, "disagree": 0}, "on_each_pair's_order": {"agree": 0, "disagree": 0, "too_close_to_tell": 1}, "mean_difference": 0.01, "mean_absolute_difference_as_percent_of_the_mean_size": 3.8, "mean_absolute_difference_in_changes_between_members_as_percent_of_their_mean_size": 200.0}, "ωB97M-V against r²SCAN+rVV10": {"on_each_member's_sign": {"agree": 2, "disagree": 0}, "on_each_pair's_order": {"agree": 0, "disagree": 0, "too_close_to_tell": 1}, "mean_difference": 0.0, "mean_absolute_difference_as_percent_of_the_mean_size": 2.5, "mean_absolute_difference_in_changes_between_members_as_percent_of_their_mean_size": 133.3}, "CCSD(T) on a cluster against r²SCAN+rVV10": {"on_each_member's_sign": {"agree": 2, "disagree": 0}, "on_each_pair's_order": {"agree": 0, "disagree": 0, "too_close_to_tell": 1}, "mean_difference": 0.09, "mean_absolute_difference_as_percent_of_the_mean_size": 11.3, "mean_absolute_difference_in_changes_between_members_as_percent_of_their_mean_size": 66.7}, "RPBE against r²SCAN+rVV10": {"on_each_member's_sign": {"agree": 2, "disagree": 0}, "on_each_pair's_order": {"agree": 0, "disagree": 0, "too_close_to_tell": 1}, "mean_difference": 0.125, "mean_absolute_difference_as_percent_of_the_mean_size": 15.7, "mean_absolute_difference_in_changes_between_members_as_percent_of_their_mean_size": 300.0}}}, {"quantity": "the largest rise on the whole way from the reactants to the products, any desorption included, in eV", "methods_and_checks": ["Plane-wave PAW DFT on slabs in the DFT code, with no zero-point terms. A learned potential proposed the structures, r²SCAN+rVV10 converged them, and any other method is a single point on those. This sort of step missed our check against measurements. Against 4 measured apparent activation energies, of silanes with silica's OH and of water with Al–CH₃, with zero-point terms added, r²SCAN+rVV10 was off by 0.27 eV on average (31% of their mean size), and too low in 2. On the same structures the error was 0.26 eV (30%) in HSE06-D3(BJ), 0.28 eV (33%) in rev-vdW-DF2, 0.48 eV (56%) in RPBE. Of 5 differences over 0.3 eV between those cases, r²SCAN+rVV10 had the right sign in 3, and was off by 0.45 eV (55%) on average. One reference was measured in supercritical CO₂, and one is our slope through two measured rates. No barrier of a metal precursor, or on a nitride, was checked. As a rough test of energies, one molecule's ligand exchanges in r²SCAN+rVV10 released this share of a whole cycle's measured heat, which includes the film's condensation: 72% for Al₂O₃. RPBE has no dispersion term, so can put a state that dispersion binds, as it does a large adsorbed molecule, far too high. The methods' agreement is therefore also counted without it. A value “on a cluster” is a hybrid's on the slab, corrected to the named method on a cluster that is cut from it, and so isn't independent of that hybrid's."], "members": [{"member": "amorphous SiO₂ with 4.1 OH per nm²", "note": "Its own record lists a doubt. It lies at whichever site of one amorphous patch its own search chose, so a difference from another member can be that of their sites.", "r²SCAN+rVV10": 0.81, "CCSD(T) on a cluster": 0.91, "HSE06-D3(BJ)": 0.86, "rev-vdW-DF2": 0.79, "RPBE": 0.89, "ωB97M-V": 0.83}, {"member": "α-cristobalite SiO₂(101) with 4.9 single silanols per nm²", "r²SCAN+rVV10": 0.78, "CCSD(T) on a cluster": 0.86, "HSE06-D3(BJ)": 0.83, "rev-vdW-DF2": 0.82, "RPBE": 0.95, "ωB97M-V": 0.76}], "agreement": {"margin": 0.03, "all methods but CCSD(T) on a cluster and RPBE": {"on_each_member's_sign": {"agree": 2, "disagree": 0}, "on_each_pair's_order": {"agree": 0, "disagree": 0, "too_close_to_tell": 1}}, "all methods": {"on_each_member's_sign": {"agree": 2, "disagree": 0}, "on_each_pair's_order": {"agree": 0, "disagree": 1}}, "HSE06-D3(BJ) against r²SCAN+rVV10": {"on_each_member's_sign": {"agree": 2, "disagree": 0}, "on_each_pair's_order": {"agree": 0, "disagree": 0, "too_close_to_tell": 1}, "mean_difference": 0.05, "mean_absolute_difference_as_percent_of_the_mean_size": 6.3, "mean_absolute_difference_in_changes_between_members_as_percent_of_their_mean_size": 0.0}, "rev-vdW-DF2 against r²SCAN+rVV10": {"on_each_member's_sign": {"agree": 2, "disagree": 0}, "on_each_pair's_order": {"agree": 0, "disagree": 0, "too_close_to_tell": 1}, "mean_difference": 0.01, "mean_absolute_difference_as_percent_of_the_mean_size": 3.8, "mean_absolute_difference_in_changes_between_members_as_percent_of_their_mean_size": 200.0}, "ωB97M-V against r²SCAN+rVV10": {"on_each_member's_sign": {"agree": 2, "disagree": 0}, "on_each_pair's_order": {"agree": 0, "disagree": 0, "too_close_to_tell": 1}, "mean_difference": 0.0, "mean_absolute_difference_as_percent_of_the_mean_size": 2.5, "mean_absolute_difference_in_changes_between_members_as_percent_of_their_mean_size": 133.3}, "CCSD(T) on a cluster against r²SCAN+rVV10": {"on_each_member's_sign": {"agree": 2, "disagree": 0}, "on_each_pair's_order": {"agree": 0, "disagree": 0, "too_close_to_tell": 1}, "mean_difference": 0.09, "mean_absolute_difference_as_percent_of_the_mean_size": 11.3, "mean_absolute_difference_in_changes_between_members_as_percent_of_their_mean_size": 66.7}, "RPBE against r²SCAN+rVV10": {"on_each_member's_sign": {"agree": 2, "disagree": 0}, "on_each_pair's_order": {"agree": 0, "disagree": 0, "too_close_to_tell": 1}, "mean_difference": 0.125, "mean_absolute_difference_as_percent_of_the_mean_size": 15.7, "mean_absolute_difference_in_changes_between_members_as_percent_of_their_mean_size": 300.0}}}, {"quantity": "the saddle's energy from the gas, in eV", "methods_and_checks": ["Plane-wave PAW DFT on slabs in the DFT code, with no zero-point terms. A learned potential proposed the structures, r²SCAN+rVV10 converged them, and any other method is a single point on those. This sort of step missed our check against measurements. Against 4 measured apparent activation energies, of silanes with silica's OH and of water with Al–CH₃, with zero-point terms added, r²SCAN+rVV10 was off by 0.27 eV on average (31% of their mean size), and too low in 2. On the same structures the error was 0.26 eV (30%) in HSE06-D3(BJ), 0.28 eV (33%) in rev-vdW-DF2, 0.48 eV (56%) in RPBE. Of 5 differences over 0.3 eV between those cases, r²SCAN+rVV10 had the right sign in 3, and was off by 0.45 eV (55%) on average. One reference was measured in supercritical CO₂, and one is our slope through two measured rates. No barrier of a metal precursor, or on a nitride, was checked. As a rough test of energies, one molecule's ligand exchanges in r²SCAN+rVV10 released this share of a whole cycle's measured heat, which includes the film's condensation: 72% for Al₂O₃. RPBE has no dispersion term, so can put a state that dispersion binds, as it does a large adsorbed molecule, far too high. The methods' agreement is therefore also counted without it. A value “on a cluster” is a hybrid's on the slab, corrected to the named method on a cluster that is cut from it, and so isn't independent of that hybrid's."], "members": [{"member": "amorphous SiO₂ with 4.1 OH per nm²", "note": "Its own record lists a doubt. It lies at whichever site of one amorphous patch its own search chose, so a difference from another member can be that of their sites.", "r²SCAN+rVV10": 0.22, "CCSD(T) on a cluster": 0.4, "HSE06-D3(BJ)": 0.33, "rev-vdW-DF2": 0.29, "RPBE": 0.83, "ωB97M-V": 0.31}, {"member": "α-cristobalite SiO₂(101) with 4.9 single silanols per nm²", "r²SCAN+rVV10": 0.04, "CCSD(T) on a cluster": 0.19, "HSE06-D3(BJ)": 0.1, "rev-vdW-DF2": 0.12, "RPBE": 0.5, "ωB97M-V": 0.08}], "agreement": {"margin": 0.03, "all methods but CCSD(T) on a cluster and RPBE": {"on_each_member's_sign": {"agree": 2, "disagree": 0}, "on_each_pair's_order": {"agree": 1, "disagree": 0}}, "all methods": {"on_each_member's_sign": {"agree": 2, "disagree": 0}, "on_each_pair's_order": {"agree": 1, "disagree": 0}}, "HSE06-D3(BJ) against r²SCAN+rVV10": {"on_each_member's_sign": {"agree": 2, "disagree": 0}, "on_each_pair's_order": {"agree": 1, "disagree": 0}, "mean_difference": 0.085, "mean_absolute_difference_as_percent_of_the_mean_size": 65.4, "mean_absolute_difference_in_changes_between_members_as_percent_of_their_mean_size": 27.8}, "rev-vdW-DF2 against r²SCAN+rVV10": {"on_each_member's_sign": {"agree": 2, "disagree": 0}, "on_each_pair's_order": {"agree": 1, "disagree": 0}, "mean_difference": 0.075, "mean_absolute_difference_as_percent_of_the_mean_size": 57.7, "mean_absolute_difference_in_changes_between_members_as_percent_of_their_mean_size": 5.6}, "ωB97M-V against r²SCAN+rVV10": {"on_each_member's_sign": {"agree": 2, "disagree": 0}, "on_each_pair's_order": {"agree": 1, "disagree": 0}, "mean_difference": 0.065, "mean_absolute_difference_as_percent_of_the_mean_size": 50.0, "mean_absolute_difference_in_changes_between_members_as_percent_of_their_mean_size": 27.8}, "CCSD(T) on a cluster against r²SCAN+rVV10": {"on_each_member's_sign": {"agree": 2, "disagree": 0}, "on_each_pair's_order": {"agree": 1, "disagree": 0}, "mean_difference": 0.165, "mean_absolute_difference_as_percent_of_the_mean_size": 126.9, "mean_absolute_difference_in_changes_between_members_as_percent_of_their_mean_size": 16.7}, "RPBE against r²SCAN+rVV10": {"on_each_member's_sign": {"agree": 2, "disagree": 0}, "on_each_pair's_order": {"agree": 1, "disagree": 0}, "mean_difference": 0.535, "mean_absolute_difference_as_percent_of_the_mean_size": 411.5, "mean_absolute_difference_in_changes_between_members_as_percent_of_their_mean_size": 83.3}}}, {"quantity": "the adsorption energy, in eV", "methods_and_checks": ["Plane-wave PAW DFT on slabs in the DFT code, with no zero-point terms. A learned potential proposed the structures, r²SCAN+rVV10 converged them, and any other method is a single point on those. This sort of step missed our check against measurements. Against 4 measured apparent activation energies, of silanes with silica's OH and of water with Al–CH₃, with zero-point terms added, r²SCAN+rVV10 was off by 0.27 eV on average (31% of their mean size), and too low in 2. On the same structures the error was 0.26 eV (30%) in HSE06-D3(BJ), 0.28 eV (33%) in rev-vdW-DF2, 0.48 eV (56%) in RPBE. Of 5 differences over 0.3 eV between those cases, r²SCAN+rVV10 had the right sign in 3, and was off by 0.45 eV (55%) on average. One reference was measured in supercritical CO₂, and one is our slope through two measured rates. No barrier of a metal precursor, or on a nitride, was checked. As a rough test of energies, one molecule's ligand exchanges in r²SCAN+rVV10 released this share of a whole cycle's measured heat, which includes the film's condensation: 72% for Al₂O₃. RPBE has no dispersion term, so can put a state that dispersion binds, as it does a large adsorbed molecule, far too high. The methods' agreement is therefore also counted without it. A value “on a cluster” is a hybrid's on the slab, corrected to the named method on a cluster that is cut from it, and so isn't independent of that hybrid's."], "members": [{"member": "amorphous SiO₂ with 4.1 OH per nm²", "note": "Its own record lists a doubt. It lies at whichever site of one amorphous patch its own search chose, so a difference from another member can be that of their sites.", "r²SCAN+rVV10": -0.58, "CCSD(T) on a cluster": -0.51, "HSE06-D3(BJ)": -0.53, "rev-vdW-DF2": -0.5, "RPBE": -0.06, "ωB97M-V": -0.53}, {"member": "α-cristobalite SiO₂(101) with 4.9 single silanols per nm²", "r²SCAN+rVV10": -0.74, "CCSD(T) on a cluster": -0.67, "HSE06-D3(BJ)": -0.73, "rev-vdW-DF2": -0.7, "RPBE": -0.45, "ωB97M-V": -0.68}], "agreement": {"margin": 0.03, "all methods but CCSD(T) on a cluster and RPBE": {"on_each_member's_sign": {"agree": 2, "disagree": 0}, "on_each_pair's_order": {"agree": 1, "disagree": 0}}, "all methods": {"on_each_member's_sign": {"agree": 2, "disagree": 0}, "on_each_pair's_order": {"agree": 1, "disagree": 0}}, "HSE06-D3(BJ) against r²SCAN+rVV10": {"on_each_member's_sign": {"agree": 2, "disagree": 0}, "on_each_pair's_order": {"agree": 1, "disagree": 0}, "mean_difference": 0.03, "mean_absolute_difference_as_percent_of_the_mean_size": 4.5, "mean_absolute_difference_in_changes_between_members_as_percent_of_their_mean_size": 25.0}, "rev-vdW-DF2 against r²SCAN+rVV10": {"on_each_member's_sign": {"agree": 2, "disagree": 0}, "on_each_pair's_order": {"agree": 1, "disagree": 0}, "mean_difference": 0.06, "mean_absolute_difference_as_percent_of_the_mean_size": 9.1, "mean_absolute_difference_in_changes_between_members_as_percent_of_their_mean_size": 25.0}, "ωB97M-V against r²SCAN+rVV10": {"on_each_member's_sign": {"agree": 2, "disagree": 0}, "on_each_pair's_order": {"agree": 1, "disagree": 0}, "mean_difference": 0.055, "mean_absolute_difference_as_percent_of_the_mean_size": 8.3, "mean_absolute_difference_in_changes_between_members_as_percent_of_their_mean_size": 6.3}, "CCSD(T) on a cluster against r²SCAN+rVV10": {"on_each_member's_sign": {"agree": 2, "disagree": 0}, "on_each_pair's_order": {"agree": 1, "disagree": 0}, "mean_difference": 0.07, "mean_absolute_difference_as_percent_of_the_mean_size": 10.6, "mean_absolute_difference_in_changes_between_members_as_percent_of_their_mean_size": 0.0}, "RPBE against r²SCAN+rVV10": {"on_each_member's_sign": {"agree": 2, "disagree": 0}, "on_each_pair's_order": {"agree": 1, "disagree": 0}, "mean_difference": 0.405, "mean_absolute_difference_as_percent_of_the_mean_size": 61.4, "mean_absolute_difference_in_changes_between_members_as_percent_of_their_mean_size": 143.8}}}, {"quantity": "the reaction energy, in eV", "methods_and_checks": ["Plane-wave PAW DFT on slabs in the DFT code, with no zero-point terms. A learned potential proposed the structures, r²SCAN+rVV10 converged them, and any other method is a single point on those. This sort of step missed our check against measurements. Against 4 measured apparent activation energies, of silanes with silica's OH and of water with Al–CH₃, with zero-point terms added, r²SCAN+rVV10 was off by 0.27 eV on average (31% of their mean size), and too low in 2. On the same structures the error was 0.26 eV (30%) in HSE06-D3(BJ), 0.28 eV (33%) in rev-vdW-DF2, 0.48 eV (56%) in RPBE. Of 5 differences over 0.3 eV between those cases, r²SCAN+rVV10 had the right sign in 3, and was off by 0.45 eV (55%) on average. One reference was measured in supercritical CO₂, and one is our slope through two measured rates. No barrier of a metal precursor, or on a nitride, was checked. As a rough test of energies, one molecule's ligand exchanges in r²SCAN+rVV10 released this share of a whole cycle's measured heat, which includes the film's condensation: 72% for Al₂O₃. RPBE has no dispersion term, so can put a state that dispersion binds, as it does a large adsorbed molecule, far too high. The methods' agreement is therefore also counted without it. A value “on a cluster” is a hybrid's on the slab, corrected to the named method on a cluster that is cut from it, and so isn't independent of that hybrid's."], "members": [{"member": "amorphous SiO₂ with 4.1 OH per nm²", "note": "Its own record lists a doubt. It lies at whichever site of one amorphous patch its own search chose, so a difference from another member can be that of their sites.", "r²SCAN+rVV10": -0.21, "CCSD(T) on a cluster": -0.2, "HSE06-D3(BJ)": -0.1, "rev-vdW-DF2": -0.16, "RPBE": -0.06, "ωB97M-V": -0.17}, {"member": "α-cristobalite SiO₂(101) with 4.9 single silanols per nm²", "note": "In RPBE another of its products lies lower.", "r²SCAN+rVV10": -0.37, "HSE06-D3(BJ)": -0.27, "rev-vdW-DF2": -0.33, "RPBE": -0.22, "ωB97M-V": -0.36}], "agreement": {"margin": 0.03, "all methods but CCSD(T) on a cluster and RPBE": {"on_each_member's_sign": {"agree": 2, "disagree": 0}, "on_each_pair's_order": {"agree": 1, "disagree": 0}}, "all methods": {"on_each_member's_sign": {"agree": 2, "disagree": 0}, "on_each_pair's_order": {"agree": 1, "disagree": 0}}, "HSE06-D3(BJ) against r²SCAN+rVV10": {"on_each_member's_sign": {"agree": 2, "disagree": 0}, "on_each_pair's_order": {"agree": 1, "disagree": 0}, "mean_difference": 0.105, "mean_absolute_difference_as_percent_of_the_mean_size": 36.2, "mean_absolute_difference_in_changes_between_members_as_percent_of_their_mean_size": 6.3}, "rev-vdW-DF2 against r²SCAN+rVV10": {"on_each_member's_sign": {"agree": 2, "disagree": 0}, "on_each_pair's_order": {"agree": 1, "disagree": 0}, "mean_difference": 0.045, "mean_absolute_difference_as_percent_of_the_mean_size": 15.5, "mean_absolute_difference_in_changes_between_members_as_percent_of_their_mean_size": 6.3}, "ωB97M-V against r²SCAN+rVV10": {"on_each_member's_sign": {"agree": 2, "disagree": 0}, "on_each_pair's_order": {"agree": 1, "disagree": 0}, "mean_difference": 0.025, "mean_absolute_difference_as_percent_of_the_mean_size": 8.6, "mean_absolute_difference_in_changes_between_members_as_percent_of_their_mean_size": 18.7}, "RPBE against r²SCAN+rVV10": {"on_each_member's_sign": {"agree": 2, "disagree": 0}, "on_each_pair's_order": {"agree": 1, "disagree": 0}, "mean_difference": 0.15, "mean_absolute_difference_as_percent_of_the_mean_size": 51.7, "mean_absolute_difference_in_changes_between_members_as_percent_of_their_mean_size": 0.0}}}]}